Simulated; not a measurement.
{"formula": "TiO(SeO4)", "space_group": "C2/c", "property": "band gap under pressure", "method": {"name": "r²SCAN, from cells of slightly less and more volume with the shape and atoms relaxed, at 0 K", "program": "dft", "known_error": "In our tests of r²SCAN on nine mostly stiff crystals without moments, the gap's dE/d ln V was on average 1.0 eV from the measured one and its dE/dP 7 meV per GPa, though a soft crystal's error per GPa can be many times that."}, "notes": ["The remaining notes are on the crystal's structure and ground state.", "In a wide-gap oxide of Ti, V, Nb, Ta, Mo or W, the gap in r²SCAN is typically 0 to 15% below the measured edge of absorption, by our tests."], "caution": "Some of these results are doubtful; see the notes after them.", "values": {"gap_slope_with_pressure_meV_per_GPa": 21.8, "gap_slope_with_log_volume_eV": -1.06, "least_direct_gap_slope_with_log_volume_eV": -0.91, "hydrostatic_bulk_modulus_GPa": 48.6}, "structure": {"cell": {"a": 5.321, "b": 14.18, "c": 9.767, "beta": 90.97}, "sites": [["Ti", "4c", 0.25, 0.25, 0], ["Ti", "4e", 0, 0.5926, 0.25], ["Se", "8f", 0.2482, 0.1091, 0.5647], ["O", "8f", 0.0346, 0.1513, 0.9112], ["O", "8f", 0.0477, 0.3041, 0.4055], ["O", "8f", 0.1856, 0.3283, 0.8498], ["O", "8f", 0.2173, 0.4756, 0.3269], ["O", "8f", 0.2361, 0.4303, 0.5938]], "relaxed_in": "r²SCAN", "starting_structure": "a guess, made by putting other elements into another crystal's structure, and relaxing or resizing it with learned potentials"}, "ground_state": {"method": "r²SCAN", "program": "dft", "energy_above_hull_meV_per_atom": 19, "band_gap_eV": 3.12, "magnetic_order": "none"}, "notes_on_the_results": {"notes": ["With 2% less and more volume (steps of 0.02 in ln V), and the shape and atoms relaxed, the pressure changes by +1.06 and −0.88 GPa, which is a bulk modulus of 48.6 GPa. Each 1% of volume changes a by 0.39%, b by 0.28% and c by 0.35%, and the angles too.", "The r²SCAN gap changes by +23 meV when squeezed and by −19 meV when stretched, so dE/d ln V is −1.06 eV and dE/dP is 21.8 meV per GPa.", "The least direct gap changes by +21 meV when squeezed and by −16 meV when stretched, so its dE/d ln V is −0.91 eV and its dE/dP is 18.7 meV per GPa.", "A slope of under 1 eV in the volume is within the method's error, so even its sign is unsure.", "The remaining notes are on the crystal's structure and ground state.", "An estimate puts this formula's other structure higher. It rests on a stored DFT result in the DFT code's r²SCAN+rVV10, shifted by a fit to the scale of the DFT code's r²SCAN. Only the shift depends on a structure that a learned potential relaxed."]}, "run_times": {"this_property": ["r²SCAN relaxation in a fixed cell, 9 runs (28 atoms, 108 k-points): from 22 s (2 steps) to 41 s (7 steps) on 16 vCPUs (AMD EPYC), summing to 5.2 min.", "r²SCAN single point with band energies, 3 runs (28 atoms, 30 k-points, bands at 24 k-points): 9 to 13 s each on 16 vCPUs (AMD EPYC), summing to 33 s.", "Together these used 93 vCPU-minutes."]}}